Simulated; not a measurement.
{"formula": "La4BiNS2", "space_group": "Cmcm", "property": "electric field gradients and quadrupole couplings", "method": {"name": "r²SCAN+rVV10", "program": "dft", "known_error": "In our tests on 74 crystals, 83 quadrupole couplings of various elements lay typically 10% from the measured ones, and within 25% four times in five, though small ones can be far off."}, "notes": ["The gradients are for atoms at rest. Vzz is the tensor's principal value of largest size. A coupling is the size of eQVzz/h, for the isotope's tabulated quadrupole moment Q (Stone, IAEA, INDC(NDS)-0833, 2021, and for Bi arXiv:2503.19488). A site's number counts its element's sites in the structure's order. The gradients are calculated with harder PAW data than usual, which can change the gradients at elements other than Bi by about a tenth.", "Spin–orbit coupling is left out, which can move the gradients at and beside Bi. In our tests it moved some heavy elements' by next to nothing, and Bi's in Bi₂Se₃ by over half."], "caution": "Some of these results are doubtful; see the notes after them.", "structure": {"cell": {"a": 4.251, "b": 14.237, "c": 14.487}, "sites": [["La", "4a", 0, 0, 0], ["La", "4c", 0, 0.4234, 0.25], ["La", "8f", 0, 0.26, 0.6238], ["Bi", "4c", 0, 0.1049, 0.25], ["N", "4c", 0, 0.8366, 0.25], ["S", "8f", 0, 0.3692, 0.0547]], "relaxed_in": "r²SCAN+rVV10", "starting_structure": "a calculated one from the Alexandria database"}, "values": {"sites": {"La1": {"Vzz_1e21_V_per_m2": 16.8, "asymmetry": 0.21, "isotope": "139La", "quadrupole_coupling_size_MHz": 83.5, "highest_NQR_line_MHz": 17.8}, "La2": {"Vzz_1e21_V_per_m2": -17.1, "asymmetry": 0.31, "isotope": "139La", "quadrupole_coupling_size_MHz": 85.0, "highest_NQR_line_MHz": 18.0}, "La3": {"Vzz_1e21_V_per_m2": -15.7, "asymmetry": 0.17, "isotope": "139La", "quadrupole_coupling_size_MHz": 78.1, "highest_NQR_line_MHz": 16.7}, "Bi": {"Vzz_1e21_V_per_m2": 39.0, "asymmetry": 0.17, "Vzz_axis": "along c", "isotope": "209Bi", "quadrupole_coupling_size_MHz": 398, "highest_NQR_line_MHz": 66.1}, "N": {"Vzz_1e21_V_per_m2": 0.84, "asymmetry": 0.34, "isotope": "14N", "quadrupole_coupling_size_MHz": 0.415, "highest_NQR_line_MHz": 0.347}, "S": {"Vzz_1e21_V_per_m2": -0.92, "asymmetry": 0.74, "isotope": "33S", "quadrupole_coupling_size_MHz": 1.54, "highest_NQR_line_MHz": 0.835}}}, "ground_state": {"method": "r²SCAN+rVV10", "program": "dft", "energy_above_hull_meV_per_atom": 86, "magnetic_order": "none"}, "notes_on_the_results": {"notes": ["By Löwdin's projections, Bi's p orbital along the axis of Vzz holds 1.28 electrons, and the two across it 1.31 each on average. These counts move charge from anions to cations, so they compare only between sites with like neighbours, and to about 0.03 electron. In our tests an imbalance of under 0.2 electron followed the gradient poorly.", "At La1, La2, La3, N and S, a coarser mesh of k-points may change the gradient by up to a quarter, or by 0.04 × 10²¹ V/m² where it is small."]}, "run_times": {"this_property": ["r²SCAN+rVV10 single point with electric field gradients, 2 runs (16 atoms, 800 eV cutoff): 49 s (240 k-points) and 89 s (450 k-points) on 16 vCPUs (Intel Xeon).", "r²SCAN+rVV10 single point (16 atoms, 240 k-points): 35 s on 16 vCPUs (Intel Xeon).", "Together these used 46 vCPU-minutes."]}}